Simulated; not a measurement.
{"formula": "Sr2RhSbO6", "space_group": "P2_1/c", "property": "effective masses", "method": {"name": "r²SCAN without spin–orbit coupling or phonons, as the bare bands' conductivity masses, averaged over each edge's carriers at 300 K", "program": "The DFT code and BoltzTraP2 26.3.1", "known_error": "We have no test on the edges of a gap that may lie between d levels, whose masses depend strongly on the functional."}, "notes": ["A carrier's mass is the harmonic mean over directions.", "The distance to the next band is the least at one k-point, among the states within 0.1 eV of the edge.", "Spin–orbit coupling on its heavy atoms can change the masses markedly.", "Coordinates of k are in the reciprocal axes of the conventional cell."], "caution": "Some of these results are doubtful; see the notes after them.", "values": {"electron_mass_mₑ": 1.4, "electron_masses_by_direction_mₑ": {"along b": 1.3, "at 22° from the normal to the bc plane": 1.4, "at 2° from [10−1]": 1.4}, "electron_density_of_states_mass_mₑ": 3.0, "effective_density_of_conduction_states_at_300_K_per_cm3": 1.3e+20, "conduction_bottom_at": "Γ", "distance_to_the_next_conduction_band_eV": 0.0, "hole_mass_mₑ": 2.1, "hole_masses_by_direction_mₑ": {"along b": 1.9, "at 10° from a": 2.0, "at 10° from the normal to the ab plane": 2.3}, "hole_density_of_states_mass_mₑ": 4.0, "effective_density_of_valence_states_at_300_K_per_cm3": 2e+20, "valence_top_at": "zone-boundary point k = (0.5, 0.5, −0.5)", "distance_to_the_next_valence_band_eV": 0.0}, "structure": {"cell": {"a": 5.649, "b": 5.61, "c": 9.743, "beta": 125.35}, "sites": [["Sr", "4e", 0.2438, 0.0292, 0.7491], ["Rh", "2a", 0, 0, 0], ["Sb", "2d", 0.5, 0, 0.5], ["O", "4e", 0.1867, 0.2125, 0.464], ["O", "4e", 0.253, 0.7211, 0.464], ["O", "4e", 0.3238, 0.0086, 0.255]], "relaxed_in": "r²SCAN", "starting_structure": "a calculated one from the Alexandria database"}, "ground_state": {"method": "r²SCAN", "program": "dft", "energy_above_hull_meV_per_atom": 19, "magnetic_order": "none"}, "notes_on_the_results": {"notes": ["The conduction band comes within 0.02 eV of its bottom at the zone-boundary point k = (0.5, 0.5, −0.5) too.", "Two bands meet at the valence top.", "The gap of these bands, 0.83 eV, is well under HSE06's with spin–orbit coupling, 2.00, but HSE06 can overstate the gaps of such compounds, so either may be the nearer.", "The remaining notes are on the crystal's structure and ground state.", "In our tests on compounds of Rh, Ir, Pd, Pt or Au with oxygen or a halogen, so narrow a gap in r²SCAN was typically 45 to 65% narrower than HSE06's, which may itself be too wide."]}, "run_times": {"this_property": ["r²SCAN single point with band energies, 5 runs (20 atoms, 96 k-points): from 15 s (bands at 67 k-points) to 26 s (bands at 275 k-points) on 16 vCPUs (AMD EPYC), summing to 1.7 min.", "BoltzTraP2, band interpolation and Boltzmann transport (20 atoms, 6 bands, 581 irreducible k-points): 7 s on 4 vCPUs (Intel Xeon).", "Together these used 28 vCPU-minutes."]}}